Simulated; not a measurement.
{"formula": "LiAgV2O4F4", "space_group": "P2/c", "property": "electric field gradients and quadrupole couplings", "method": {"name": "r²SCAN", "program": "dft", "known_error": "In our tests on 74 crystals, 83 quadrupole couplings of various elements lay typically 10% from the measured ones, and within 25% four times in five, though small ones can be far off."}, "notes": ["The gradients are for atoms at rest. Vzz is the tensor's principal value of largest size. A coupling is the size of eQVzz/h, for the isotope's tabulated quadrupole moment Q (Stone, IAEA, INDC(NDS)-0833, 2021). A site's number counts its element's sites in the structure's order.", "The remaining notes are on the crystal's structure and ground state.", "r²SCAN puts Cu's and Ag's filled d levels too high, so such a compound's gap is typically 0.8 to 1.5 eV too narrow, and can close."], "caution": "Some of these results are doubtful; see the notes after them.", "structure": {"cell": {"a": 9.859, "b": 5.718, "c": 4.856, "beta": 91.04}, "sites": [["Li", "2e", 0, 0.162, 0.25], ["Ag", "2f", 0.5, 0.1863, 0.25], ["V", "4g", 0.2477, 0.3312, 0.7483], ["O", "4g", 0.3255, 0.4057, 0.4394], ["O", "4g", 0.3514, 0.1404, 0.8755], ["F", "4g", 0.1147, 0.1408, 0.5987], ["F", "4g", 0.1237, 0.3753, 0.0502]], "relaxed_in": "r²SCAN", "starting_structure": "a measured one from the Crystallography Open Database"}, "values": {"sites": {"Li": {"Vzz_1e21_V_per_m2": 0.036, "asymmetry": 0.37, "isotope": "7Li", "quadrupole_coupling_size_MHz": 0.035, "highest_NQR_line_MHz": 0.018}, "Ag": {"Vzz_1e21_V_per_m2": -3.82, "asymmetry": 0.24}, "V": {"Vzz_1e21_V_per_m2": -2.4, "asymmetry": 0.71, "Vzz_axis": "at 64° to its shortest bond (to O)", "isotope": "51V", "quadrupole_coupling_size_MHz": 3.02, "highest_NQR_line_MHz": 0.612}, "O1": {"Vzz_1e21_V_per_m2": -1.87, "asymmetry": 0.45, "isotope": "17O", "quadrupole_coupling_size_MHz": 1.15, "highest_NQR_line_MHz": 0.334}, "O2": {"Vzz_1e21_V_per_m2": 2.03, "asymmetry": 0.94, "isotope": "17O", "quadrupole_coupling_size_MHz": 1.26, "highest_NQR_line_MHz": 0.336}, "F1": {"Vzz_1e21_V_per_m2": 8.8, "asymmetry": 0.29}, "F2": {"Vzz_1e21_V_per_m2": 6.92, "asymmetry": 0.74}}}, "ground_state": {"method": "r²SCAN", "program": "dft", "energy_above_hull_meV_per_atom": 0, "magnetic_order": "none"}, "notes_on_the_results": {"notes": ["By Löwdin's projections, V's d orbitals hold 3.14 electrons, and dxy + dx²−y² − (dxz + dyz)/2 − dz² is −0.03, with z along the axis of Vzz. These counts move charge from anions to cations, so they compare only between sites with like neighbours, and to about 0.03 electron. A positive imbalance makes Vzz more positive, but uneven p orbitals, which aren't counted, often outweigh it.", "Where the asymmetry is near 1, Vzz's sign and axis say little."]}, "run_times": {"this_property": ["r²SCAN single point with electric field gradients (24 atoms, 144 k-points): 11 s on 16 vCPUs (AMD EPYC).", "r²SCAN single point (24 atoms, 144 k-points): 13 s on 16 vCPUs (AMD EPYC).", "Together these used 6.4 vCPU-minutes."]}}